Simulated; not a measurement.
{"formula": "NaAgFeBr5", "space_group": "C2/c", "property": "relaxed structure and formation energy", "method": {"name": "r²SCAN+U+rVV10 (U = 2.5 eV on Fe)", "program": "dft", "known_error": "On oxides and halides with a U in our tests, it missed measured formation enthalpies by 0.03 eV per atom and volumes by 2% on average. Its competing phases and elements may have used any of our builds. Put on one zero, their energies agreed within 0.13 meV per atom in nine of ten, but about one magnetic run in fifty ended in another state."}, "notes": ["A learned potential took the relaxation's first steps, and DFT finished it. No distortion of lower symmetry was looked for, except any that an order of spins or orbitals brings, so the crystal may be unstable against one.", "The hull is built from a list of measured and predicted phases of these elements, in the same method. Most of those were relaxed by a learned potential and then loosely by DFT, which in a few left the potential's cell as it was.", "The energies of the metals with a U, and of O₂, F₂ and Cl₂, each have a shift that is fitted to measured formation enthalpies.", "A label such as Br1 counts that element's sites, in the structure's order.", "The formation energy is relative to bcc Na, fcc Ag, Fe's fitted energy and solid Br₂.", "Our list of phases has no other structure of this formula, so none was compared.", "Its gap is called direct or indirect in the zone of the magnetic cell, which is twice as large as the crystal's primitive cell and folds its bands.", "In our tests on five chlorides and bromides, the gap in r²SCAN with a U was up to 1.5 eV too narrow.", "r²SCAN+U+rVV10 can choose the wrong magnetic order, or give one to a crystal that really has none."], "structure": {"cell": {"a": 9.465, "b": 11.684, "c": 9.322, "beta": 112.19}, "sites": [["Na", "4e", 0, 0.3395, 0.25], ["Ag", "4a", 0, 0, 0], ["Fe", "4e", 0, 0.6654, 0.25], ["Br", "4e", 0, 0.0966, 0.25], ["Br", "8f", 0.1386, 0.2211, 0.6406], ["Br", "8f", 0.1671, 0.4545, 0.9456]], "relaxed_in": "r²SCAN+U+rVV10 (U = 2.5 eV on Fe)", "before_relaxation": {"source": "a calculated one from the Alexandria database", "space_group": "C2/c", "cell": {"a": 10.015, "b": 11.885, "c": 9.471, "beta": 111.58}, "sites": [["Na", "4e", 0, 0.3341, 0.25], ["Ag", "4a", 0, 0, 0], ["Fe", "4e", 0, 0.6537, 0.25], ["Br", "4e", 0, 0.0931, 0.25], ["Br", "8f", 0.1184, 0.2324, 0.6286], ["Br", "8f", 0.1664, 0.465, 0.9313]]}}, "values": {"formation_energy_eV_per_atom": -0.831, "energy_above_hull_meV_per_atom": 60, "band_gap_eV": 0.78, "gap_is_direct": false, "least_direct_gap_eV": 0.8, "density_g_per_cm3": 4.08, "volume_Å3_per_atom": 29.83, "magnetic_order": "antiferromagnetic", "kind_of_order_is_decided_in_this_method": true, "net_moment_μB_per_formula_unit": 0.0, "dimensions_of_bonding": 3, "is_polar": false, "nearest_neighbours_Å": {"Fe–Br": 2.35, "Ag–Br": 2.59, "Na–Br": 2.84}, "neighbours": {"Na": "7 Br at 2.84 to 3.64 Å [2 more Br at 3.97 Å]", "Ag": "6 Br (2 at 2.59, 2 at 2.97 and 2 at 3.04 Å, the nearest two 180° apart) [AgBr₆ octahedron, uneven bonds, angles 80 to 100°]", "Fe": "4 Br (2 at 2.35 and 2 at 2.37 Å) [FeBr₄ tetrahedron]", "Br1": "2 Ag at 2.59 Å and 1 Na at 2.84 Å", "Br2": "1 Fe at 2.35 Å, 1 Ag at 2.97 Å and 2 Na at 3.26 and 3.64 Å", "Br3": "1 Fe at 2.37 Å, 1 Ag at 3.04 Å and 1 Na at 3.07 Å"}, "shortest_distances_of_other_pairs_Å": {"Na–Fe": 3.81}, "lowest_mixture_of_other_formulas": [{"formula": "FeBr3", "space_group": "R-3", "share_of_atoms": 0.4, "formation_energy_eV_per_atom": -0.658, "structure_is_from": "the Materials Project"}, {"formula": "Ag5Br6", "space_group": "C2/m", "share_of_atoms": 0.275, "formation_energy_eV_per_atom": -0.418, "structure_is_from": "Alexandria"}, {"formula": "NaBr", "space_group": "Fm-3m", "share_of_atoms": 0.25, "formation_energy_eV_per_atom": -1.8, "structure_is_from": "the Materials Project"}, {"formula": "FeBr2", "space_group": "P-3m1", "share_of_atoms": 0.075, "formation_energy_eV_per_atom": -0.838, "structure_is_from": "the Materials Project"}], "energy_above_that_mixture_meV_per_atom": 60}, "notes_on_the_results": {"notes": ["Through its 7 Br, Na shares edges with 2 Na, 4 Ag and 1 Fe, and corners with 4 Fe. Through its 6 Br, Ag shares edges with 4 Na, and corners with 2 Ag (Ag–Br–Ag 128°) and 4 Fe. Through its 4 Br, Fe shares an edge with 1 Na, and corners with 4 Na and 4 Ag.", "Occupations of the d shells' natural orbitals, out of 1 for each spin, with U = 2.5 eV on Fe: Fe, majority 1.00 × 5 and minority 0.30 × 2, 0.23, 0.13, 0.11."]}, "run_times": {"relaxation_and_ground_state": ["The learned potential PET-OMat, first guess at the structure, which DFT may not use (16 atoms): 7 s on 4 vCPUs (Intel Xeon).", "r²SCAN+U+rVV10 single point, 2 runs (16 atoms): 27 s (45 k-points, light settings) and 32 s (18 k-points, spin-polarised) on 4 vCPUs (Intel Xeon).", "r²SCAN+U+rVV10 single point, 17 runs (spin-polarised): from 9 s (16 atoms, 45 k-points, light settings) to 1.9 min (32 atoms, 48 k-points) on 16 vCPUs, summing to 9.4 min.", "r²SCAN+U+rVV10 relaxation, 2 runs (16 atoms, spin-polarised): 19 s (45 k-points, 2 steps) and 24 s (18 k-points, 8 steps) on 16 vCPUs (Intel Xeon).", "r²SCAN+U+rVV10 single point with band energies, 4 runs (32 atoms, 48 k-points, spin-polarised): from 92 s (bands at 15 k-points) to 5.8 min (bands at 117 k-points) on 16 vCPUs (Intel Xeon), summing to 15 min.", "Together these used 6.7 vCPU-hours."]}}